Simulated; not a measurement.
{"series": "Ions by the loss of NMe2 from SiHₙ(NMe2)2, in the gas", "what_changes": "the number of H ligands, n", "about": "These values are gathered from the members' own records, and the series may have further members that aren't given here. A pair of members is compared in the methods that have both. The methods disagree on it if two put it in opposite orders, each by more than any stated margin, and it's otherwise too close to tell if one is within that margin. Signs are counted likewise. A percentage is null where the mean size is within the margin. Agreement between methods doesn't show that they're right.", "quantities": [{"quantity": "the threshold at 0 K of dissociative attachment, with the electron on what is lost, in eV", "methods_and_checks": ["A threshold is the least energy that an electron has to bring for the parts at rest, with no barrier or resonance calculated, and a negative one means that the step gives out energy. Single points in PySCF, in a triple-zeta basis with diffuse functions (quadruple zeta for CCSD(T)), on ωB97X-D3(BJ) structures, with a shared spin–orbit shift and, unless the value is vertical, zero-point energy. A member may never have been made. Each ion has the lowest form that any start reached. Other isomers weren't searched for, and may lie lower. Thresholds of attachment aren't checked against measurements."], "members": [{"member": "e⁻ + Si(NMe2)2 → Si(NMe2) + NMe2⁻", "ωB97M-V": 3.13, "PBE0-D3(BJ)": 2.98, "r²SCAN-D4": 2.86, "B2GP-PLYP-D3(BJ)": 3.06, "CCSD(T)": 3.07}, {"member": "e⁻ + SiH(NMe2)2 → SiH(NMe2) + NMe2⁻", "ωB97M-V": 1.6, "PBE0-D3(BJ)": 1.85, "r²SCAN-D4": 1.84, "B2GP-PLYP-D3(BJ)": 1.77, "CCSD(T)": 1.68}, {"member": "e⁻ + SiH2(NMe2)2 → SiH2(NMe2) + NMe2⁻", "ωB97M-V": 3.52, "PBE0-D3(BJ)": 3.34, "r²SCAN-D4": 3.18, "B2GP-PLYP-D3(BJ)": 3.47, "CCSD(T)": 3.5}], "agreement": {"margin": 0.05, "all methods": {"on_each_member's_sign": {"agree": 3, "disagree": 0}, "on_each_pair's_order": {"agree": 3, "disagree": 0}}, "PBE0-D3(BJ) against ωB97M-V": {"on_each_member's_sign": {"agree": 3, "disagree": 0}, "on_each_pair's_order": {"agree": 3, "disagree": 0}, "mean_difference": -0.0267, "mean_absolute_difference_as_percent_of_the_mean_size": 7.0, "mean_absolute_difference_in_changes_between_members_as_percent_of_their_mean_size": 22.4}, "r²SCAN-D4 against ωB97M-V": {"on_each_member's_sign": {"agree": 3, "disagree": 0}, "on_each_pair's_order": {"agree": 3, "disagree": 0}, "mean_difference": -0.123, "mean_absolute_difference_as_percent_of_the_mean_size": 10.3, "mean_absolute_difference_in_changes_between_members_as_percent_of_their_mean_size": 30.2}, "B2GP-PLYP-D3(BJ) against ωB97M-V": {"on_each_member's_sign": {"agree": 3, "disagree": 0}, "on_each_pair's_order": {"agree": 3, "disagree": 0}, "mean_difference": 0.0167, "mean_absolute_difference_as_percent_of_the_mean_size": 3.5, "mean_absolute_difference_in_changes_between_members_as_percent_of_their_mean_size": 12.5}, "CCSD(T) against ωB97M-V": {"on_each_member's_sign": {"agree": 3, "disagree": 0}, "on_each_pair's_order": {"agree": 3, "disagree": 0}, "mean_difference": 0.0, "mean_absolute_difference_as_percent_of_the_mean_size": 1.9, "mean_absolute_difference_in_changes_between_members_as_percent_of_their_mean_size": 7.3}}}, {"quantity": "the threshold at 0 K of dissociative ionisation, in eV", "methods_and_checks": ["A threshold is the least energy that an electron has to bring for the parts at rest, with no barrier or resonance calculated, and a negative one means that the step gives out energy. Single points in PySCF, in a triple-zeta basis with diffuse functions (quadruple zeta for CCSD(T)), on ωB97X-D3(BJ) structures, with a shared spin–orbit shift and, unless the value is vertical, zero-point energy. A member may never have been made. Each ion has the lowest form that any start reached. Other isomers weren't searched for, and may lie lower. The check that follows covers only the members that are marked as within it. On 16 measured thresholds of dissociative ionisation (of halomethanes, three hydrides and three carbonyls), ωB97M-V is off by a mean of 0.25 eV (2.1%), which passes the limit of 3% that was set beforehand, as do its trends."], "members": [{"member": "e⁻ + Si(NMe2)2 → Si(NMe2)⁺ + NMe2 + 2 e⁻", "ωB97M-V": 9.83, "PBE0-D3(BJ)": 9.91, "r²SCAN-D4": 9.84, "B2GP-PLYP-D3(BJ)": 9.87, "CCSD(T)": 9.99}, {"member": "e⁻ + SiH(NMe2)2 → SiH(NMe2)⁺ + NMe2 + 2 e⁻", "ωB97M-V": 10.17, "PBE0-D3(BJ)": 10.17, "r²SCAN-D4": 10.05, "B2GP-PLYP-D3(BJ)": 10.15, "CCSD(T)": 10.27}, {"member": "e⁻ + SiH2(NMe2)2 → SiH2(NMe2)⁺ + NMe2 + 2 e⁻", "ωB97M-V": 10.18, "PBE0-D3(BJ)": 10.12, "r²SCAN-D4": 10.0, "B2GP-PLYP-D3(BJ)": 10.13, "CCSD(T)": 10.24}], "agreement": {"margin": 0.05, "all methods": {"on_each_member's_sign": {"agree": 3, "disagree": 0}, "on_each_pair's_order": {"agree": 2, "disagree": 0, "too_close_to_tell": 1}}, "PBE0-D3(BJ) against ωB97M-V": {"on_each_member's_sign": {"agree": 3, "disagree": 0}, "on_each_pair's_order": {"agree": 2, "disagree": 0, "too_close_to_tell": 1}, "mean_difference": 0.00667, "mean_absolute_difference_as_percent_of_the_mean_size": 0.5, "mean_absolute_difference_in_changes_between_members_as_percent_of_their_mean_size": 40.0}, "r²SCAN-D4 against ωB97M-V": {"on_each_member's_sign": {"agree": 3, "disagree": 0}, "on_each_pair's_order": {"agree": 2, "disagree": 0, "too_close_to_tell": 1}, "mean_difference": -0.0967, "mean_absolute_difference_as_percent_of_the_mean_size": 1.0, "mean_absolute_difference_in_changes_between_members_as_percent_of_their_mean_size": 54.3}, "B2GP-PLYP-D3(BJ) against ωB97M-V": {"on_each_member's_sign": {"agree": 3, "disagree": 0}, "on_each_pair's_order": {"agree": 2, "disagree": 0, "too_close_to_tell": 1}, "mean_difference": -0.01, "mean_absolute_difference_as_percent_of_the_mean_size": 0.4, "mean_absolute_difference_in_changes_between_members_as_percent_of_their_mean_size": 25.7}, "CCSD(T) against ωB97M-V": {"on_each_member's_sign": {"agree": 3, "disagree": 0}, "on_each_pair's_order": {"agree": 2, "disagree": 0, "too_close_to_tell": 1}, "mean_difference": 0.107, "mean_absolute_difference_as_percent_of_the_mean_size": 1.1, "mean_absolute_difference_in_changes_between_members_as_percent_of_their_mean_size": 28.6}}}, {"quantity": "the threshold at 0 K of dissociative attachment, with the electron on what remains, in eV", "methods_and_checks": ["A threshold is the least energy that an electron has to bring for the parts at rest, with no barrier or resonance calculated, and a negative one means that the step gives out energy. Single points in PySCF, in a triple-zeta basis with diffuse functions (quadruple zeta for CCSD(T)), on ωB97X-D3(BJ) structures, with a shared spin–orbit shift and, unless the value is vertical, zero-point energy. A member may never have been made. Each ion has the lowest form that any start reached. Other isomers weren't searched for, and may lie lower. Thresholds of attachment aren't checked against measurements."], "members": [{"member": "e⁻ + Si(NMe2)2 → Si(NMe2)⁻ + NMe2", "note": "The singlet of Si(NMe2)⁻ lies too close to its triplet to be sure of its spin.", "ωB97M-V": 3.54, "PBE0-D3(BJ)": 3.14, "r²SCAN-D4": 2.96, "B2GP-PLYP-D3(BJ)": 3.45, "CCSD(T)": 3.45}, {"member": "e⁻ + SiH(NMe2)2 → SiH(NMe2)⁻ + NMe2", "ωB97M-V": 2.08, "PBE0-D3(BJ)": 2.06, "r²SCAN-D4": 1.96, "B2GP-PLYP-D3(BJ)": 2.22, "CCSD(T)": 2.13}, {"member": "e⁻ + SiH2(NMe2)2 → SiH2(NMe2)⁻ + NMe2", "ωB97M-V": 2.82, "PBE0-D3(BJ)": 2.74, "r²SCAN-D4": 2.62, "B2GP-PLYP-D3(BJ)": 2.96, "CCSD(T)": 2.89}], "agreement": {"margin": 0.05, "all methods": {"on_each_member's_sign": {"agree": 3, "disagree": 0}, "on_each_pair's_order": {"agree": 3, "disagree": 0}}, "PBE0-D3(BJ) against ωB97M-V": {"on_each_member's_sign": {"agree": 3, "disagree": 0}, "on_each_pair's_order": {"agree": 3, "disagree": 0}, "mean_difference": -0.167, "mean_absolute_difference_as_percent_of_the_mean_size": 5.9, "mean_absolute_difference_in_changes_between_members_as_percent_of_their_mean_size": 26.0}, "r²SCAN-D4 against ωB97M-V": {"on_each_member's_sign": {"agree": 3, "disagree": 0}, "on_each_pair's_order": {"agree": 3, "disagree": 0}, "mean_difference": -0.3, "mean_absolute_difference_as_percent_of_the_mean_size": 10.7, "mean_absolute_difference_in_changes_between_members_as_percent_of_their_mean_size": 31.5}, "B2GP-PLYP-D3(BJ) against ωB97M-V": {"on_each_member's_sign": {"agree": 3, "disagree": 0}, "on_each_pair's_order": {"agree": 3, "disagree": 0}, "mean_difference": 0.0633, "mean_absolute_difference_as_percent_of_the_mean_size": 4.4, "mean_absolute_difference_in_changes_between_members_as_percent_of_their_mean_size": 15.8}, "CCSD(T) against ωB97M-V": {"on_each_member's_sign": {"agree": 3, "disagree": 0}, "on_each_pair's_order": {"agree": 3, "disagree": 0}, "mean_difference": 0.01, "mean_absolute_difference_as_percent_of_the_mean_size": 2.5, "mean_absolute_difference_in_changes_between_members_as_percent_of_their_mean_size": 11.0}}}]}